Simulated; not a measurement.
{"subject": "A step of wet etching: the Si–C bond of Si(OH)F₂–CH₃, attacked in water by peracetic acid, as an oxidant, with 3 further water molecules", "context": "The cluster is a free molecule that stands for one site of a low-k organosilicate, with no lattice to hold it. The etchant is met in mixtures of HF, H₂O₂ and acetic acid. Clusters and etchants are crossed systematically, so this needn't be a workable etch, and one step's rate isn't a film's etch rate.", "cluster_smiles": "O[Si:1](F)(F)[CH3:2]", "etchant_smiles": "[OH:3][O:4]C(C)=O", "numbered_atoms": "1 is the centre, 2 leaves it, and 3 or an atom like it attacks, and parts from 4. Protons on N, O, S and halogens are free to move, so the names are of the starting forms.", "total_charge": 0, "method": {"search": "A learned potential (OrbMol-v2), with a correction for the solvent that we fitted to DFT, searched at random for the complexes, intermediates and saddles, with protons passing directly or by way of the other molecules. It kept only paths on which the named etchant breaks the named bond, though a water may bind the centre too, and which leave the cluster's other bonds whole. So an attack by another of the molecules, on another bond or on a capping group may be faster. Most of that search ran on a quicker network that we taught to copy the potential, which then refined the lowest. All structures are closed shells, so no path by way of radicals, or of the solid's own electrons and holes, was searched.", "structures_and_vibrations": "B3LYP-D4 in PySCF, in a C-PCM continuum of water with SMD's radii (but at least 2 Å for metals), then converged the lowest candidates, followed each saddle downhill to both its ends by relaxations in short steps, and gave the vibrations, by differences of its forces. Its basis is def2-SVP on H to F, and def2-TZVP on heavier atoms without the main groups' f functions, with diffuse functions on N, chalcogens and halogens. Every structure, vibration and energy here is from DFT or beyond. ", "energies": "Final energies are single points by PySCF, in the def2-TZVPD basis with density fitting, in SMD's continuum of water at 25 °C, with SMD18's radii for Br and I and at least 2 Å for each metal. Elements past Kr have def2's scalar-relativistic core potentials, and there is no other relativity, no spin–orbit coupling and no counterpoise correction. The second continuum is C-PCM, with 1.2 times the van der Waals radii (1.32 Å for H, and at least 2.4 Å for metals) and no surface tensions. The values in a vacuum are on the same structures. There most ions with two or more negative charges don't bind their last electrons, which only the basis holds in. CCSD(T) is a composite estimate of its basis limit in a vacuum, with ωB97M-V's solvation energy added: Hartree–Fock in quadruple zeta, MP2's correlation extrapolated from triple and quadruple zeta (both by PySCF), and Psi4's DLPNO-CCSD(T) less its local MP2 in triple zeta, with its normal cut-offs, but for a tight one on pairs and looser ones on triples. The bases are jun-cc-pV(n+d)Z for H, B to F and Al to Cl, cc-pwCVnZ for the d block, and aug-cc-pwCVnZ less its highest diffuse shell for the heavier p block, with core potentials from Cu on. The d block's outer cores and the heavier p block's d shells are correlated, and other cores are frozen. On 14 small reactions of ours, the local approximation was 0.014 eV (0.6% of their mean size) from canonical CCSD(T) on average, and at most 0.04 eV (3%), and bound every complex a little too weakly. ωB97M-V was repeated in def2-QZVPPD, as a check of the basis. Psi4 repeated ωB97M-V as a second code, with PCMSolver's IEF-PCM on the same spheres, in the median of five tilings. It began from PySCF's orbitals in a small basis, and took from PySCF SMD's surface tensions and any core potentials' integrals.", "charges_and_bond_orders": "Charges, Wiberg's bond orders (both in intrinsic atomic orbitals) and frontier levels are ωB97M-V's in SMD. Atoms are numbered by their lines in that point's own structure, and angles are in degrees.", "free_energies": "A free energy adds to each method's energy the zero-point and thermal terms of a rigid rotor and harmonic oscillator, with Grimme's free-rotor entropy for soft modes, at 1 mol/L. Each state is the lowest arrangement that was found for it, with no symmetry number or entropy of conformers, so values are for one bond. Changes of conformer and of hydrogen bonds, the moves of protons away from an intermediate's centre or within the reactants' and products' complexes, and a metal's uptake of water are all taken to be fast.", "barriers_and_rates": "The barrier is the largest rise in free energy along the path, from the separate reactants, their complex, or any intermediate that is reached before that rise's top. B3LYP-D4, with estimated thermal terms, judges which minima off the path are so reached. But where such a minimum seemed deep enough to raise the barrier, and its way in lay within about 30 kJ/mol of that top, ωB97M-V at 25 °C settles it for all methods. Every method's barrier is along the path that is lowest by ωB97M-V, which needn't be its own lowest. Rates are Eyring's, with no tunnelling or recrossing. The continuum is that of pure water at 25 °C at every temperature, which is a rough stand-in for a hot or concentrated bath, and its own entropy is counted in the energy. Bringing molecules together costs a gas's entropy here, so a barrier from the separate reactants probably grows too fast with temperature, by roughly 15 kJ/mol in 100 K, and these rates give no reliable activation energy."}, "known_errors": "These calculations missed their check against measurements, in every method. On 31 measured rates of molecules in water, ωB97M-V's barriers are 13 kJ/mol (17%) off on average, which is over a hundredfold in rate. It orders 49 of 53 clearly different pairs of molecules' rates rightly, but its differences are about as far off as the measured ones are large. Against 19 etch rates of Si, Ge and their compounds, each taken as one site's barrier, it's 27 kJ/mol (30%) off, and orders only 16 of 21 clear pairs rightly, so it doesn't predict selectivities. Its 22 activation energies are 30 kJ/mol (51%) too low on average. No molecule tested an oxidation, fluoride's attack on Si, or any bond of Si or Ge but Si–O, and nothing tested HfO₂, ZrO₂, a low-k film or any III–V compound but AlN. In our oxidations by peroxides, ωB97M-V is on average 14 kJ/mol (about 12% of the barrier) above CCSD(T) at 100 highest saddles whose O–O is over 1.7 Å, by up to 49, but on average level with it at 292 shorter ones. So a barrier with a long O–O is probably too high, and its choice between two mechanisms with unlike O–O lengths is unreliable. The products' complex is the lowest oxidised form that was found, which may lie further steps beyond the last saddle. In our own tests, three new searches in place of the one, with an earlier and less thorough way of following them up, moved 102 barriers by 4 kJ/mol (6%) on average, 13 of them by over 10, and by at most 26. Converging and vibrating the structures again in a triple-zeta basis on every atom moved 21 smaller cases' barriers by 1.2 kJ/mol (1.4%) on average, and by at most 4. The forces leave out the grid's response. Adding it, on a finer grid, moved 34 structures' free energies by 0.3 kJ/mol on average (0.4% of a typical barrier), and by at most 3.", "separate_reactants": {"about": "The zero of every level is the cluster alone at 1 mol/L, and the etchant together with its waters at 1 mol/L, each in the continuum.", "cluster": {"centre": "Si2", "centre's_charge": 1.98, "centre's_neighbours": [{"atoms": "Si2–C1", "group": "CH₃, which leaves", "length_ang": 1.822, "bond_order": 0.84, "charge": -0.96}, {"atoms": "Si2–O3", "group": "OH", "length_ang": 1.622, "bond_order": 0.8, "charge": -0.91, "hydrogen_bonds_accepted": 0, "angle_from_the_leaving_atom": 112}, {"atoms": "Si2–F4", "group": "F", "length_ang": 1.613, "bond_order": 0.63, "charge": -0.59, "hydrogen_bonds_accepted": 0, "angle_from_the_leaving_atom": 112}, {"atoms": "Si2–F5", "group": "F", "length_ang": 1.613, "bond_order": 0.63, "charge": -0.59, "hydrogen_bonds_accepted": 0, "angle_from_the_leaving_atom": 112}], "highest_filled_eV": -12.235, "lowest_empty_eV": 0.772}, "etchant_with_its_waters": {"molecules": "C₂H₄O₃ + 3 H₂O", "highest_filled_eV": -11.032}}, "mechanism": "oxidation in several steps", "lowest_path_found": [{"point": "the reactants' complex", "molecules": "SiCH₄OF₂ + C₂H₄O₃ + 3 H₂O", "free_energy_at_25_C_kJ_per_mol": {"ωB97M-V": 22.0, "PBE0-D3(BJ)": 19.3, "r²SCAN-D4": 16.8, "LC-ωPBE-D3(BJ)": 22.5, "ωB97M-V in C-PCM": 25.6}, "energy_without_thermal_terms_by_ωB97M-V_kJ_per_mol": -32.9, "centre": "Si2", "centre's_charge": 1.95, "centre's_neighbours": [{"atoms": "Si2–C5", "group": "CH₃, which leaves", "length_ang": 1.825, "bond_order": 0.83, "charge": -0.95}, {"atoms": "Si2–O1", "group": "OH", "length_ang": 1.613, "bond_order": 0.81, "charge": -0.91, "hydrogen_bonds_accepted": 1, "angle_from_the_leaving_atom": 114}, {"atoms": "Si2–F3", "group": "F", "length_ang": 1.614, "bond_order": 0.63, "charge": -0.58, "hydrogen_bonds_accepted": 0, "angle_from_the_leaving_atom": 112}, {"atoms": "Si2–F4", "group": "F", "length_ang": 1.616, "bond_order": 0.63, "charge": -0.58, "hydrogen_bonds_accepted": 0, "angle_from_the_leaving_atom": 110}]}, {"point": "saddle 1", "what": "Between the two ends of its descents, Si2–O6 forms, Si2–O10 forms, H22 moves from O6 to O11, H24 moves from O12 to O1 and H25 moves from O11 to O12.", "unstable_mode_per_cm": "392i", "that_mode_mostly_changes": ["O11–H22", "O6–H22"], "free_energy_at_25_C_kJ_per_mol": {"ωB97M-V": 94.8, "PBE0-D3(BJ)": 98.1, "r²SCAN-D4": 85.5, "LC-ωPBE-D3(BJ)": 96.2, "ωB97M-V in C-PCM": 105.0}, "energy_without_thermal_terms_by_ωB97M-V_kJ_per_mol": 41.5, "centre": "Si2", "centre's_charge": 1.81, "centre's_neighbours": [{"atoms": "Si2–C5", "group": "CH₃, which leaves", "length_ang": 1.877, "bond_order": 0.76, "charge": -0.92}, {"atoms": "Si2–O1", "group": "OH", "length_ang": 1.713, "bond_order": 0.63, "charge": -0.9, "hydrogen_bonds_accepted": 1, "angle_from_the_leaving_atom": 97}, {"atoms": "Si2–F3", "group": "F", "length_ang": 1.667, "bond_order": 0.55, "charge": -0.63, "hydrogen_bonds_accepted": 0, "angle_from_the_leaving_atom": 106}, {"atoms": "Si2–F4", "group": "F", "length_ang": 1.697, "bond_order": 0.52, "charge": -0.64, "hydrogen_bonds_accepted": 0, "angle_from_the_leaving_atom": 96}, {"atoms": "Si2–O6", "group": "OH(O)", "length_ang": 2.127, "bond_order": 0.28, "charge": -0.39, "hydrogen_bonds_accepted": 0, "angle_from_the_leaving_atom": 90}, {"atoms": "Si2–O10", "group": "O(C)", "length_ang": 2.034, "bond_order": 0.32, "charge": -0.51, "hydrogen_bonds_accepted": 0, "angle_from_the_leaving_atom": 164}], "other_changing_bonds": [{"atoms": "O6–H22", "length_ang": 1.18, "bond_order": 0.44}, {"atoms": "O11–H22", "length_ang": 1.239, "bond_order": 0.39}, {"atoms": "O12–H25", "length_ang": 1.588, "bond_order": 0.16}]}, {"point": "intermediate 1", "what": "an adduct", "molecules": "SiC₃H₈O₄F₂ + 3 H₂O", "free_energy_at_25_C_kJ_per_mol": {"ωB97M-V": 50.7, "PBE0-D3(BJ)": 57.5, "r²SCAN-D4": 48.0, "LC-ωPBE-D3(BJ)": 54.0, "ωB97M-V in C-PCM": 60.0}, "energy_without_thermal_terms_by_ωB97M-V_kJ_per_mol": -13.6, "centre": "Si2", "centre's_charge": 1.81, "centre's_neighbours": [{"atoms": "Si2–C5", "group": "CH₃, which leaves", "length_ang": 1.881, "bond_order": 0.75, "charge": -0.92}, {"atoms": "Si2–O1", "group": "OH₂", "length_ang": 1.911, "bond_order": 0.4, "charge": -0.72, "hydrogen_bonds_accepted": 0, "angle_from_the_leaving_atom": 94}, {"atoms": "Si2–F3", "group": "F", "length_ang": 1.672, "bond_order": 0.53, "charge": -0.64, "hydrogen_bonds_accepted": 0, "angle_from_the_leaving_atom": 102}, {"atoms": "Si2–F4", "group": "F", "length_ang": 1.692, "bond_order": 0.52, "charge": -0.64, "hydrogen_bonds_accepted": 0, "angle_from_the_leaving_atom": 97}, {"atoms": "Si2–O6", "group": "O(O)", "length_ang": 1.83, "bond_order": 0.5, "charge": -0.52, "hydrogen_bonds_accepted": 0, "angle_from_the_leaving_atom": 91}, {"atoms": "Si2–O10", "group": "O(C)", "length_ang": 1.967, "bond_order": 0.36, "charge": -0.52, "hydrogen_bonds_accepted": 0, "angle_from_the_leaving_atom": 171}], "imaginary_modes_counted_as_real_per_cm": ["5i"]}, {"point": "saddle 2", "what": "Between the two ends of its descents, C5–O6 forms, Si2–C5 breaks and O6–O7 breaks.", "unstable_mode_per_cm": "597i", "that_mode_mostly_changes": ["O6–O7", "C5–O6"], "free_energy_at_25_C_kJ_per_mol": {"ωB97M-V": 134.3, "PBE0-D3(BJ)": 120.8, "r²SCAN-D4": 78.6, "LC-ωPBE-D3(BJ)": 156.6, "ωB97M-V in C-PCM": 136.8}, "energy_without_thermal_terms_by_ωB97M-V_kJ_per_mol": 77.6, "centre": "Si2", "centre's_charge": 1.88, "centre's_neighbours": [{"atoms": "Si2–C5", "group": "CH₃, which leaves", "length_ang": 2.015, "bond_order": 0.5, "charge": -0.79}, {"atoms": "Si2–O1", "group": "OH₂", "length_ang": 1.878, "bond_order": 0.41, "charge": -0.72, "hydrogen_bonds_accepted": 0, "angle_from_the_leaving_atom": 90}, {"atoms": "Si2–F3", "group": "F", "length_ang": 1.658, "bond_order": 0.55, "charge": -0.62, "hydrogen_bonds_accepted": 0, "angle_from_the_leaving_atom": 103}, {"atoms": "Si2–F4", "group": "F", "length_ang": 1.687, "bond_order": 0.53, "charge": -0.64, "hydrogen_bonds_accepted": 0, "angle_from_the_leaving_atom": 94}, {"atoms": "Si2–O6", "group": "O(O)", "length_ang": 1.7, "bond_order": 0.57, "charge": -0.5, "hydrogen_bonds_accepted": 1, "angle_from_the_leaving_atom": 73}, {"atoms": "Si2–O10", "group": "O(C)", "length_ang": 1.836, "bond_order": 0.45, "charge": -0.58, "hydrogen_bonds_accepted": 0, "angle_from_the_leaving_atom": 162}], "other_changing_bonds": [{"atoms": "C5–O6", "length_ang": 2.225, "bond_order": 0.3}, {"atoms": "O6–O7", "length_ang": 1.775, "bond_order": 0.56}], "other_imaginary_modes_counted_as_real_per_cm": ["88i"]}, {"point": "the products' complex", "molecules": "SiH₂O₂F₂ + C₂H₄O₂ + CH₄O + 2 H₂O", "free_energy_at_25_C_kJ_per_mol": {"ωB97M-V": -314.3, "PBE0-D3(BJ)": -314.6, "r²SCAN-D4": -312.8, "LC-ωPBE-D3(BJ)": -315.3, "ωB97M-V in C-PCM": -311.8}, "energy_without_thermal_terms_by_ωB97M-V_kJ_per_mol": -374.1, "centre": "Si2", "centre's_charge": 2.06, "centre's_neighbours": [{"atoms": "Si2–C5", "group": "CH₃(O), which leaves", "length_ang": 4.576, "bond_order": 0, "charge": -0.22}, {"atoms": "Si2–O1", "group": "OH", "length_ang": 1.607, "bond_order": 0.8, "charge": -0.93, "hydrogen_bonds_accepted": 1}, {"atoms": "Si2–F3", "group": "F", "length_ang": 1.603, "bond_order": 0.63, "charge": -0.59, "hydrogen_bonds_accepted": 0}, {"atoms": "Si2–F4", "group": "F", "length_ang": 1.602, "bond_order": 0.63, "charge": -0.58, "hydrogen_bonds_accepted": 0}, {"atoms": "Si2–O12", "group": "OH", "length_ang": 1.601, "bond_order": 0.83, "charge": -0.94, "hydrogen_bonds_accepted": 0}], "imaginary_modes_counted_as_real_per_cm": ["23i"]}], "barrier": {"at_25_C_kJ_per_mol": {"ωB97M-V": 134.3, "PBE0-D3(BJ)": 120.8, "r²SCAN-D4": 85.5, "LC-ωPBE-D3(BJ)": 156.6, "ωB97M-V in C-PCM": 136.8}, "range_over_the_methods_kJ_per_mol": 71.1, "that_range_as_percent_of_ωB97M-V's_barrier": 53, "by_ωB97M-V_it_runs": "from the separate reactants to saddle 2", "its_parts_by_ωB97M-V_kJ_per_mol": {"energy_in_a_vacuum": 103.4, "the_continuum": -25.8, "zero_point_energy": 4.4, "thermal_enthalpy": 0.4, "minus_T_times_entropy": 51.9}, "the_same_rise_by_the_structures'_B3LYP-D4_kJ_per_mol": 114.5, "the_same_rise_in_repeats_kJ_per_mol": {"ωB97M-V/def2-QZVPPD": 138.3, "ωB97M-V by Psi4": 134.0}}, "rates": [{"celsius": 25, "barrier_by_ωB97M-V_kJ_per_mol": 134.3, "log10_of_the_rate_per_second_with_1_mol_per_L_of_etchant": {"ωB97M-V": -10.7, "PBE0-D3(BJ)": -8.4, "r²SCAN-D4": -2.2, "LC-ωPBE-D3(BJ)": -14.6, "ωB97M-V in C-PCM": -11.2}, "log10_of_the_dilute_rate_constant_from_the_separate_reactants_by_ωB97M-V_L_per_mol_s": -10.7}, {"celsius": 80, "barrier_by_ωB97M-V_kJ_per_mol": 144.2, "log10_of_the_rate_per_second_with_1_mol_per_L_of_etchant": {"ωB97M-V": -8.5, "PBE0-D3(BJ)": -6.5, "r²SCAN-D4": -1.3, "LC-ωPBE-D3(BJ)": -11.8, "ωB97M-V in C-PCM": -8.8}}], "net_reaction": {"about": "That bond's reaction with the neutral reagent, between separate molecules in the continuum with no explicit water, each at 1 mol/L but for water, which is pure. The path's own products may differ from these, as by taking up water. Against eight measured equilibria, ωB97M-V's net reactions are 28 kJ/mol (109%) too favourable for the four in which HF replaces a borate's OH, and 6 (47%) off on average for the rest.", "smiles": "CC(=O)OO + C[Si](O)(F)F >> CC(=O)O + CO[Si](O)(F)F", "free_energy_at_25_C_kJ_per_mol": {"ωB97M-V": -318.4, "PBE0-D3(BJ)": -309.8, "r²SCAN-D4": -306.1, "LC-ωPBE-D3(BJ)": -318.2, "CCSD(T)": -327.0, "ωB97M-V in C-PCM": -319.0}, "energy_without_thermal_terms_by_ωB97M-V_kJ_per_mol": -325.6}, "other_saddles_or_held_points": {"about": "These are the structures' own B3LYP-D4 energies, with no thermal terms, above the reactants' complex. None is on the paths above.", "list": [{"between": ["the reactants' complex", "an adduct"], "is_a_saddle": true, "energy_kJ_per_mol": 43.4, "changing_bonds_ang": ["Si–O 2.12", "O–H 1.14", "O–H 1.30"]}, {"between": ["the reactants' complex", "an adduct"], "is_a_saddle": true, "energy_kJ_per_mol": 59.0, "changing_bonds_ang": ["Si–O 1.92"]}, {"between": ["the reactants' complex", "an adduct"], "is_a_saddle": true, "energy_kJ_per_mol": 83.5, "changing_bonds_ang": ["Si–O 2.26", "Si–O 1.92", "O–H 1.19", "O–H 1.24"]}, {"between": ["the products' complex", "an adduct"], "is_a_saddle": true, "energy_kJ_per_mol": 96.3, "changing_bonds_ang": ["Si–C 2.01", "C–O 2.16", "O–O 1.81"]}, {"between": ["the products' complex", "an adduct"], "is_a_saddle": true, "energy_kJ_per_mol": 118.0, "changing_bonds_ang": ["Si–C 2.02", "C–O 2.26", "O–O 1.75"]}]}, "starts_in_the_search": 7496, "series": ["Si–CH₃, with OH or F on the centre, in which what changes is the number of F groups on the centre", "Si(OH)F₂–CH₃ with each etchant"], "structures_ang": {"the separate cluster": ["C -0.295 -0.477 1.139", "Si 0.006 0.411 -0.424", "O 0.866 -0.481 -1.469", "F 0.760 1.815 -0.174", "F -1.375 0.869 -1.122", "H -0.881 0.151 1.828", "H 0.661 -0.735 1.622", "H -0.852 -1.408 0.948", "H 1.111 -0.146 -2.347"], "the reactants' complex": ["O 0.248 -0.628 -1.974", "Si 0.094 0.972 -1.838", "F -1.063 1.299 -0.762", "F -0.523 1.570 -3.206", "C 1.654 1.823 -1.424", "O 0.762 -1.322 1.763", "O 0.852 0.107 1.733", "C -0.312 0.703 2.054", "C -0.132 2.187 2.145", "O -1.341 0.092 2.269", "O 2.078 -1.949 -0.405", "O -1.710 -2.265 -1.612", "O -2.162 -2.320 1.060", "H -0.546 -1.258 -1.866", "H 2.414 1.620 -2.195", "H 2.034 1.468 -0.454", "H 1.495 2.911 -1.365", "H 1.525 -1.483 -1.074", "H 0.065 2.439 3.200", "H -1.061 2.680 1.833", "H 0.714 2.530 1.536", "H 1.309 -1.557 0.942", "H 2.953 -1.534 -0.458", "H -1.918 -2.270 -0.639", "H -2.527 -1.977 -2.048", "H -3.106 -2.317 1.282", "H -1.795 -1.524 1.503"], "saddle 1": ["O -0.654 1.067 0.332", "Si 1.047 1.101 0.537", "F 1.016 1.953 1.970", "F 2.666 0.664 0.790", "C 1.397 2.366 -0.805", "O 1.173 -0.471 -0.891", "O 0.911 -1.761 -0.328", "C 0.723 -1.697 0.982", "C 0.471 -3.013 1.622", "O 0.758 -0.621 1.580", "O -0.305 -0.406 -2.804", "O -1.872 1.480 -1.972", "O -2.365 -0.484 1.897", "H -2.943 0.043 2.471", "H 2.332 2.908 -0.596", "H 1.507 1.895 -1.796", "H 0.580 3.100 -0.878", "H -2.800 1.216 -1.885", "H 1.223 -3.163 2.411", "H -0.521 -2.975 2.098", "H 0.512 -3.830 0.893", "H 0.453 -0.441 -1.824", "H 0.197 -0.128 -3.589", "H -1.474 1.384 -1.056", "H -0.976 0.330 -2.603", "H -1.853 -1.035 2.510", "H -1.204 0.519 0.933"], "intermediate 1": ["O 0.336 1.357 0.609", "Si 1.907 0.731 -0.282", "F 2.621 0.810 1.228", "F 3.224 -0.118 -0.922", "C 2.323 2.412 -1.017", "O 0.847 0.340 -1.722", "O 0.119 -0.897 -1.618", "C 0.425 -1.543 -0.518", "C -0.250 -2.846 -0.315", "O 1.239 -1.035 0.270", "O -2.878 -0.629 0.798", "O -1.969 1.548 -0.669", "O -0.797 -0.039 2.544", "H 0.009 0.827 1.398", "H 3.295 2.750 -0.623", "H 2.419 2.359 -2.113", "H 1.574 3.181 -0.778", "H -0.307 -0.846 2.765", "H -0.791 -2.807 0.642", "H -0.939 -3.069 -1.138", "H 0.522 -3.627 -0.238", "H -2.811 -1.498 0.371", "H -3.784 -0.589 1.145", "H -2.383 0.760 -0.247", "H -1.907 1.328 -1.611", "H -1.564 -0.345 2.007", "H -0.480 1.485 0.036"], "saddle 2": ["O -0.845 0.765 0.758", "Si 1.016 0.592 0.936", "F 0.700 0.751 2.556", "F 2.653 0.368 1.279", "C 1.268 2.497 0.331", "O 1.194 0.556 -0.754", "O 1.064 -1.130 -1.291", "C 0.846 -1.795 -0.231", "C 0.658 -3.272 -0.331", "O 0.777 -1.228 0.907", "O -0.146 1.563 -2.972", "O -2.116 0.384 -1.499", "O -2.434 -0.299 2.587", "H -1.421 0.375 1.480", "H 1.166 2.904 1.355", "H 2.266 2.725 -0.055", "H 0.479 2.913 -0.303", "H -2.483 0.225 3.402", "H 0.776 -3.620 -1.363", "H 1.393 -3.761 0.328", "H -0.348 -3.516 0.043", "H 0.447 1.264 -2.248", "H 0.170 1.102 -3.764", "H -1.500 0.769 -2.172", "H -2.180 -0.557 -1.721", "H -2.102 -1.166 2.873", "H -1.297 0.591 -0.129"], "the products' complex": ["O 0.682 -1.794 1.713", "Si 0.791 -2.860 0.516", "F -0.255 -4.021 0.872", "F 2.205 -3.613 0.518", "C -0.415 0.885 -1.821", "O -1.050 -0.287 -1.298", "O 0.191 2.003 1.648", "C 1.464 1.690 1.570", "C 2.387 2.872 1.590", "O 1.872 0.528 1.476", "O -3.190 -0.914 -2.812", "O 0.568 -2.302 -0.969", "O -1.526 0.087 1.365", "H -0.439 1.199 1.564", "H -1.086 1.754 -1.747", "H -0.123 0.733 -2.873", "H 0.485 1.072 -1.221", "H -1.842 -0.522 -1.850", "H 3.431 2.547 1.666", "H 2.128 3.537 2.427", "H 2.244 3.444 0.659", "H -3.961 -1.150 -2.271", "H -3.024 -1.700 -3.356", "H -0.072 -1.537 -1.128", "H 1.104 -0.886 1.623", "H -1.100 -0.699 1.750", "H -1.467 -0.068 0.389"]}, "run_times": ["search by a learned potential (OrbMol-v2) plus a model of solvation (27 atoms): 674 s on 32 vCPUs (AMD EPYC).", "convergence of saddles, with the descents to their ends, by B3LYP-D4 in C-PCM water, in PySCF, 12 runs (27 atoms): 70 to 1,290 s each on 8 vCPUs (AMD EPYC, Intel Xeon).", "relaxation of the lowest candidates by B3LYP-D4 in C-PCM water, in PySCF, 3 runs (27 atoms): 576 to 667 s each on 8 vCPUs (AMD EPYC, Intel Xeon).", "vibrations by B3LYP-D4 in C-PCM water, in PySCF, 6 runs (18 to 27 atoms): 214 to 1,642 s each on 16 vCPUs (AMD EPYC, Intel Xeon).", "def2-TZVPD single points in PySCF, in four functionals in SMD water, and in ωB97M-V also in C-PCM and a vacuum, 12 runs (8 to 27 atoms): 44 to 2,411 s each on 4 vCPUs (AMD EPYC, Intel Xeon).", "search by a learned potential (OrbMol-v2) plus a model of solvation, 4 runs (8 to 10 atoms): 22 to 279 s each on 4 vCPUs (AMD EPYC, Intel Xeon).", "relaxation of the lowest candidates by B3LYP-D4 in C-PCM water, in PySCF, 5 runs (8 to 18 atoms): 30 to 246 s each on 4 vCPUs (AMD EPYC, Intel Xeon).", "vibrations by B3LYP-D4 in C-PCM water, in PySCF, 4 runs (8 to 10 atoms): 50 to 148 s each on 4 vCPUs (AMD EPYC, Intel Xeon).", "search by a learned potential (OrbMol-v2) plus a model of solvation (18 atoms): 634 s on 16 vCPUs (AMD EPYC).", "ωB97M-V/def2-QZVPPD single point in SMD water, in PySCF, 5 runs (27 atoms): 286 to 567 s each on 16 vCPUs (AMD EPYC, Intel Xeon).", "ωB97M-V/def2-QZVPPD single point in SMD water, in PySCF (9 atoms): 54 s on 4 vCPUs (Intel Xeon).", "ωB97M-V/def2-QZVPPD single point in SMD water, in PySCF (18 atoms): 149 s on 8 vCPUs (AMD EPYC)."]}